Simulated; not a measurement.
{"formula": "HfTi3N2", "space_group": "C2/m", "property": "optical response and colour of a metal", "method": {"name": "r²SCAN", "program": "dft", "known_error": "In our tests on 21 metals, its reflectance near 633 nm missed the measured one by 4 percentage points in the median, but by 19 to 28 in copper, TiN and AuAl₂, and in an earlier test by 38 in VN."}, "notes": ["The spectrum is that of independent particles, without local fields or spin–orbit coupling. The free electrons' damping isn't calculated, but taken as 0.1 eV. The transitions between bands are smeared by 0.1 eV, and their lifetimes, which would smooth peaks and dips, are left out.", "A reflectance is a flat surface's at normal incidence, and the colour is that of its mirror reflection in daylight. They and ε are means over polarisations. The film is free-standing and has that mean ε, and the sunlight is AM1.5G. The sphere is far smaller than the wavelength, and a value for a range is a mean over photon energy.", "The lowest plasmon is taken as the first energy at which ε₁ rises through zero with an ε₂ under 2, or under 5 if that zero is sharp. The strongest peak of energy loss can lie far higher. Over 8 eV ε₁ often grazes zero, so the plasmon can be many eV wide, and another zero could have counted. Its energy hasn't been tested against measurement."], "caution": "The crystal's structure or ground state is in some doubt; see the notes after the results.", "structure": {"cell": {"a": 12.756, "b": 3.109, "c": 10.192, "beta": 128.44}, "sites": [["Hf", "4i", 0.1165, 0, 0.4381], ["Ti", "4i", 0.1249, 0, 0.9335], ["Ti", "4i", 0.36, 0, 0.2855], ["Ti", "4i", 0.3689, 0, 0.8043], ["N", "4i", 0.2471, 0, 0.3677], ["N", "4i", 0.4978, 0, 0.2409]], "relaxed_in": "r²SCAN", "starting_structure": "a calculated one from the Alexandria database"}, "values": {"unscreened_plasma_energy_of_free_electrons_eV": 2.45, "least_unscreened_plasma_energy_over_polarisations_eV": 1.7, "polarisation_of_plasmon_and_onset": "in the direction in which the crystal conducts best", "lowest_plasmon_eV": 16.16, "interband_onset_eV": null, "reflectance_percent": {"450 nm": 50, "550 nm": 51, "633 nm": 51, "650 nm": 51}, "permittivity_at_633_nm": {"ε1": 2.7, "ε2": 19}, "interband_ε2": {"0.5 eV": 58, "0.75 eV": 38, "1 eV": 32, "1.25 eV": 26, "1.5 eV": 22, "2 eV": 19, "3 eV": 13, "5 eV": 7.7}, "colour_CIELAB": {"L*": 76, "a*": -1, "b*": 1, "C*": 1}, "sunlight_absorbed_by_an_opaque_piece_percent": 46, "daylight_through_a_10_nm_film_percent": 24, "width_of_hyperbolic_range_eV": 0.0, "absorption_of_a_small_sphere_in_water_um2_per_um3": {"400 to 700 nm": 15, "700 to 1350 nm": 5.6}, "mean_interband_ε2_from_800_to_2500_nm": 33}, "ground_state": {"method": "r²SCAN", "program": "dft", "energy_above_hull_meV_per_atom": 110, "magnetic_order": "none"}, "notes_on_the_results": {"notes": ["The free electrons' plasma energy is 2.45 eV (3.2 along b, 2.3 at 56° from c and 1.7 at 18° from a). The plasmon is given for light polarised in the direction in which the crystal conducts best. That polarisation's ε₁ first rises through zero at 0.97 eV, but with an ε₂ of 30 that is too damped to count as a plasmon. The lowest zero that is sharp, or has little loss, is the plasmon at 16.16 eV.", "For light polarised in the direction in which the crystal conducts best, the ε₂ of the transitions between bands is already over 1 at 0.3 eV, the lowest energy that is looked at, so no onset is given. A clear window, in which it stays under 1 just above the plasmon, is looked for only where the plasmon lies under 5 eV.", "At 633 nm, depending on the polarisation, the reflectance runs from 49 to 53%, a contrast of 5 points by the unrounded values.", "The absorption of a small sphere of it in water has no strong, clear peak between 0.5 and 5 eV, but rises to 56 μm² per μm³ by 5 eV. The sphere's plasmon needs ε₁ near −3.5 and a small ε₂.", "From 3.38 eV to 7.22 eV, ε₁ is negative for one polarisation and positive for another, and that is the widest of several such stretches. But to count as hyperbolic it has to be larger in size than ε₂ in both, and no such range is 0.05 eV wide. Within that stretch it comes nearest at 6.00 eV, where ε is −0.98 + 5.0i at 19° from c and 1.1 + 5.5i at 57° from a.", "The remaining notes are on the crystal's structure and ground state.", "Another structure of this formula, one from OQMD in space group Amm2, lies 81 meV per atom below the crystal."]}, "run_times": {"this_property": ["r²SCAN single point with independent-particle optics (12 atoms, 450 k-points, 164 bands, k·p interpolation between the k-points): 61 s on 16 vCPUs (AMD EPYC)."]}}